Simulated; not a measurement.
{"film": "amorphous In–Zn oxide (In:Zn = 5:1)", "defect": "one added H", "method": "Plane-wave PAW DFT in VASP 6.6.1, with the potentials In_d, Ga_d_GW, Zn, O and H, at 450 eV, in a periodic amorphous cell of about 72 metal atoms, made self-consistent at the one k-point (¼, ¼, ¼). Each run begins with a rough one in PBEsol, which in a charged cell gives a BRMIX warning, as it starts from neutral atoms. Every run is a single point at a structure that r²SCAN relaxed in our DFT code, in a cell that a learned potential had quenched. A defect's structure is a minimum from a search about one site. It needn't be the lowest there, nor its charge the stable one. The cell has one defect for about 100 O, and a uniform background cancels any charge. Its O are matched to the perfect film's by the least movement, which also names any vacant site, and a distance from the defect is from the nearest of that site and its H. r²SCAN and LAK are meta-GGAs, and HSE06 is a screened hybrid. A quadrupole coupling, as NMR sees it, is C_Q = eQV_zz/h, where V_zz is the largest principal value in size of the electric field gradient at the nucleus, with the atoms at rest and no spin. η is that tensor's asymmetry, from 0 to 1, and near 1 the sign of C_Q means little. Q is 2.85783 for ²H, −25.58 for ¹⁷O, 772 for ¹¹⁵In, 107 for ⁷¹Ga and 122 for ⁶⁷Zn, in mb (Pyykkö, Mol. Phys. 116, 1328, 2018), the last good to 8%. The cores are frozen, so their polarisation is left out. The atoms described are any H, any hydroxyl's O, the nearest metal to any H on metal and, where electrons are trapped, the nearby metal or pair of metals whose spheres gain most s electrons in r²SCAN. Beside an H, those must also match the metals that hold the electrons in our DFT code. If that leaves no O or no metal, the most changed one is added, which is that within 4 Å whose 1s level the defect moves most, up or down. In, Ga and Zn count as bonded to O within 2.65, 2.35 and 2.5 Å, and to H within 2.45, 2.2 and 2.25, and H to O within 1.3.", "film's_making": "The film is modelled by 7 cubic, periodic and stoichiometric cells of 174 atoms, with no surface and no hydrogen of their own. A learned potential cooled each from a melt, at 30 K/ps from 1,900 to 700 K, at no pressure. Most compositions were cooled more slowly, but those like this one then tend to crystallise. 1 more of this film's cells was dropped for beginning to crystallise. r²SCAN relaxed the cells to zero pressure, though a cube keeps a shear stress of about 1 GPa, and aged them: it put a vacancy (neutral, and +2) or a proton at each O, or a hydride beside each metal atom, relaxed, undid that and relaxed again, and kept any form that was over 0.04 eV lower with no O–O or metal–metal bond. A wider search can still find lower ones. A sputtered or ALD film isn't made so, and its structure may differ.", "known_errors": "Against PySCF's r²SCAN with all electrons in 11 small molecules, the gradients at In, Ga and Zn were on average 10 to 12% too small with the usual potentials, and 2 to 4% with semicore ones, which free the next s and p shells. With either they were about 4% too small at O, and 3% too large at H. In four cells of amorphous InGaZnO₄, semicore potentials raised In's by 10%, Ga's by 9% and Zn's by 4%. No value here is corrected for that. In five defects' cells with the usual potentials, a cutoff of 600 eV or four k-points moved an element's in r²SCAN by under 1% on average. No larger cell was tried, and no second code has repeated a film.", "lab_check": "Against seven measured couplings of Zn, Ga and O in crystalline oxides and hydroxides, r²SCAN's median miss was 20%, which misses our bar of 15%, LAK's 20% and HSE06's 18%. r²SCAN's were 20 to 26% too small at three Ga, 43% at the one Zn, and up to 17% too large at three O. With semicore potentials, which we tried afterwards, its median miss was 18%. We found none at In or H, or in a film.", "series": "Quadrupole couplings: added H atoms in amorphous In–Zn oxide (In:Zn = 5:1)", "cell": {"name": "cell 2, site 84", "atoms_with_no_defect": "In60 Zn12 O102", "side_Å": 13.31, "film's_density_g/cm³": 6.63}, "charge": "−1", "hydrogen_is": "H on metal", "atoms_within_4_Å_of_the_defect_or_described_below,_by_their_numbers_in_this_cell,_xyz_in_Å": "H 174: 0.00 0.00 0.00; In 14: -1.46 -1.30 0.33; In 34: 2.01 0.02 -0.19; O 113: 1.18 1.40 -1.64; O 150: -0.92 -1.63 -1.70; O 87: -0.94 -0.57 2.29; O 149: 1.56 -1.83 1.16; In 16: -0.21 0.12 -2.69; O 127: 2.12 0.94 1.78; O 92: -1.68 2.49 0.27; In 46: 0.30 3.04 -0.65; O 84: -3.10 0.12 0.48; In 25: 1.07 -0.79 2.90; In 36: -2.12 1.17 2.19; O 162: -1.54 1.70 -2.56; O 90: 2.92 -1.57 -1.23; O 156: -1.15 -3.38 0.68; In 58: -3.15 1.57 -1.12; O 125: 3.75 1.27 -0.50", "about_this_form": ["This form came from a search for H on metal, which usually isn't the lowest at this charge: in r²SCAN a hydroxyl beside a metal–metal bond is often lower.", "The film doesn't go back once this defect is undone, so its changes include a lasting rearrangement."], "nuclei": [{"nucleus": "²H of atom 174", "is": "an H on metal", "neighbours_(and_how_many_O_each_metal_has)": "In at 1.98 Å (5 O), In at 2.02 Å (5 O); nearest O at 2.46 and 2.52 Å", "C_Q_MHz": {"r²SCAN": 0.042, "LAK": 0.044, "HSE06": 0.043}, "η": {"r²SCAN": 0.09, "LAK": 0.09, "HSE06": 0.1}}, {"nucleus": "¹⁷O of atom 125", "is": "the most changed O within 4 Å", "neighbours_(and_how_many_O_each_metal_has)": "Zn at 2.01 Å (5 O), In at 2.17 Å (5 O), In at 2.23 Å (6 O), In at 2.31 Å (6 O)", "from_the_defect_Å": 3.99, "in_the_perfect_film": "Zn at 1.95 Å (4 O), In at 2.06 Å (5 O), In at 2.13 Å (6 O)", "moved_from_there_Å": 0.33, "in_the_perfect_film_in_r²SCAN": {"C_Q_MHz": -3.68, "η": 0.83}, "C_Q_MHz": {"r²SCAN": -2.6, "LAK": -2.45, "HSE06": -2.79}, "η": {"r²SCAN": 0.77, "LAK": 0.69, "HSE06": 0.82}}, {"nucleus": "¹¹⁵In of atom 14", "is": "the nearest metal to an H on metal", "neighbours": "O at 2.12, 2.13, 2.16, 2.18 and 2.34 Å; H at 1.98 Å; nearest metal In at 3.16 Å", "from_the_defect_Å": 1.98, "in_the_perfect_film": "O at 2.08, 2.09, 2.10, 2.15 and 2.24 Å; nearest metal In at 3.17 Å", "moved_from_there_Å": 0.24, "in_the_perfect_film_in_r²SCAN": {"C_Q_MHz": 287, "η": 0.52}, "C_Q_MHz": {"r²SCAN": -148, "LAK": -145, "HSE06": -156}, "η": {"r²SCAN": 0.98, "LAK": 0.99, "HSE06": 0.95}}], "other_atoms_within_4_Å": {"columns": "the atom (and its neighbours), its distance from the defect in Å, C_Q in MHz in the perfect film in r²SCAN, the same here in r²SCAN, LAK and HSE06, and η here in r²SCAN", "rows": ["In 34 (5 O and 1 H, was 5 O) 2.02 202 90 89 95 0.70", "O 113 (In3Zn, was In3) 2.46 4.20 -2.50 -2.38 -2.66 0.80", "O 150 (In4) 2.52 2.41 -2.26 -2.19 -2.41 0.83", "O 87 (In4) 2.54 2.71 2.31 2.20 2.39 0.90", "O 149 (In4) 2.67 2.60 3.04 2.81 3.30 0.42", "In 16 (5 O) 2.70 -216 255 253 266 0.97", "O 127 (In4) 2.92 3.28 2.79 2.57 3.00 0.58", "O 92 (In4) 3.02 -1.43 1.86 1.72 2.00 0.37", "In 46 (5 O) 3.12 -220 169 170 179 0.65", "O 84 (In4) 3.13 -1.76 -1.65 -1.57 -1.74 0.67", "In 25 (6 O) 3.20 244 238 238 249 0.58", "In 36 (6 O) 3.26 -144 -177 -175 -186 0.35", "O 162 (In4) 3.44 -2.41 -2.44 -2.23 -2.59 0.66", "O 90 (In3) 3.54 4.54 5.21 4.75 5.47 0.24", "O 156 (In4) 3.63 -1.86 -1.41 -1.29 -1.52 0.68", "In 58 (6 O) 3.69 142 -120 -119 -126 0.93"]}, "run_times": ["r²SCAN ground state, with core levels and field gradients, in VASP, 2 runs (174 to 175 atoms): 627 to 651 s each on 16 vCPUs (AMD EPYC).", "LAK ground state, with core levels and field gradients, in VASP (175 atoms): 841 s on 16 vCPUs (AMD EPYC).", "HSE06 ground state, with core levels and field gradients, in VASP (175 atoms): 2,593 s on 16 vCPUs (Intel Xeon)."]}